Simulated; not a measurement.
{"formula": "LaNiB3O7", "space_group": "Cmme", "property": "magnetic ordering temperature, exchange couplings and magnons", "method": {"name": "r²SCAN+U (U = 2.4 eV on Ni) fit to collinear orders' energies, with a classical Monte Carlo", "program": "The DFT code and UppASD 6.0.2", "known_error": "On oxides and fluorides with a U it was mostly too low, and came within a quarter of the measured ordering temperature for 7 of 9 in our first test but only 1 of 11 in a second, where it gave 0.1 to 2 times the measured one, and it was far too high for a ferromagnetic iodide."}, "notes": ["These values belong to the calculated collinear order, which may well not be the real one, and another order would have others.", "The couplings are from the energies of collinear orders, with the relaxed crystal held. 16 runs were made, in cells of up to 48 atoms. The k-meshes have 24 to 54 points.", "The magnons are from linear spin-wave theory without anisotropy.", "The Curie–Weiss temperature is much rougher than an ordering temperature, and can have the wrong sign where couplings compete.", "A coupling's neighbours are the number of such pairs that an atom of its first site has, on average.", "With the same couplings, quantum spins S would have mean-field and Curie–Weiss temperatures (S + 1)/S times as large as these classical ones.", "With a U the couplings and magnons may still be too strong. Classical spins order too low, which can hide that in the temperature.", "The remaining notes are on the crystal's structure and ground state.", "In our tests on oxides of divalent Mn or Ni, the gap in r²SCAN with a U was mostly too narrow, by up to 1.8 eV.", "r²SCAN+U can choose the wrong magnetic order, or give one to a crystal that really has none."], "values": {"neel_temperature_K": 13, "mean_field_temperature_K": 19, "curie_weiss_temperature_K": -20, "model_keeps_the_order": true, "magnon_bandwidth_meV": 5.0, "fastest_magnon_speed_km_per_s": 3.4, "slowest_magnon_speed_km_per_s": 1.2, "mean_spins_with_what_they_induce_μB": {"Ni": 2.0}, "chief_couplings": [{"pair": "Ni–Ni", "distance_Å": 4.02, "neighbours": 2, "spins": "opposed", "J_meV": -0.05}, {"pair": "Ni–Ni", "distance_Å": 4.61, "neighbours": 2, "spins": "parallel", "J_meV": -0.02}, {"pair": "Ni–Ni", "distance_Å": 5.92, "neighbours": 2, "spins": "opposed", "J_meV": -0.19}, {"pair": "Ni–Ni", "distance_Å": 6.11, "neighbours": 4, "spins": "opposed", "J_meV": -1.15}, {"pair": "Ni–Ni", "distance_Å": 7.5, "neighbours": 4, "spins": "opposed", "J_meV": 0.01}, {"pair": "Ni–Ni", "distance_Å": 8.03, "neighbours": 2, "spins": "parallel", "J_meV": -0.01}]}, "structure": {"cell": {"a": 8.032, "b": 11.842, "c": 4.605}, "sites": [["La", "4e", 0.25, 0.25, 0], ["Ni", "4c", 0, 0, 0], ["B", "4b", 0.25, 0, 0.5], ["B", "8m", 0, 0.135, 0.4598], ["O", "4g", 0, 0.25, 0.3258], ["O", "8m", 0, 0.1398, 0.7636], ["O", "16o", 0.1475, 0.0758, 0.3177]], "relaxed_in": "r²SCAN+U (U = 2.4 eV on Ni)", "starting_structure": "a calculated one from the Open Quantum Materials Database"}, "ground_state": {"method": "r²SCAN+U", "program": "dft", "energy_above_hull_meV_per_atom": 0, "magnetic_order": "antiferromagnetic"}, "notes_on_the_results": {"notes": ["They are fitted to E = −Σ J e·e over pairs of unit vectors, so a positive J favours parallel spins. There are 7 couplings, out to 8.0 Å, which take in those of longer bonds. Of the couplings, 1 is too small to tell from none, and taken as none. The fit misses the energies by 0.00 meV per spin, where those energies span 5.1 meV per spin.", "All of one atom's couplings add up to: Ni +5.01 meV. In such a sum each counts as positive where it favours this order. In the model, parallel spins lie 5.1 meV per spin above this order, with the structure held.", "In the model this order is stable against every small turn, so no spiral, canting or other order lies lower."]}, "run_times": {"this_property": ["r²SCAN+U single point, 15 runs (spin-polarised): from 10 s (24 atoms, 54 k-points) to 22 s (48 atoms, 24 k-points) on 16 vCPUs (AMD EPYC), summing to 3.9 min.", "r²SCAN+U single point (24 atoms, 54 k-points, spin-polarised): 11 s on 4 vCPUs (AMD EPYC).", "UppASD, classical Heisenberg Monte Carlo temperature scan with the model's ground state and spin waves (2 spins and 16 couplings per cell, supercells of some thousands of spins): 13 s on 16 vCPUs (Intel Xeon).", "Together these used 67 vCPU-minutes."]}}